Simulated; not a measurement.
{"series": "Films of NbSi2 (C40) with diffuse faces", "what_changes": "the face and the current's direction", "about": "These values are gathered from the members' own records, and the series may have further members that aren't given here. A pair of members is compared in the methods that have both. The methods disagree on it if two put it in opposite orders, each by more than any stated margin, and it's otherwise too close to tell if one is within that margin. Signs are counted likewise. A percentage is null where the mean size is within the margin. Agreement between methods doesn't show that they're right.", "quantities": [{"quantity": "the resistivity at 10 nm and 295 K, in µΩ cm", "methods_and_checks": ["Plane-wave PAW DFT, on perfect crystals, each at its functional's own 0 K lattice. Each film or square line is a flawless single crystal at 295 K, with the bulk's bands, and with walls that are assumed to scatter every electron diffusely. Grain boundaries, liners, surface states and confinement are left out, so the narrowest widths only show that model's limit. It's solved in the relaxation-time approximation, in which each state takes the transport time of the nearest patch of the Fermi surface in the bulk's full Boltzmann solution for scattering by phonons. A mean is over 192 evenly spread orientations, as for long grains in series. This model passed its lab check on elemental metals' films. With diffuse faces the main method differed from 16 measured rises in resistivity of thin single-crystal films, of 6 elemental metals and nearly all from one laboratory, by 39% on average (12 too low), where our limit for passing is 50%, and gave about half of the one magnet's. It differed from 12 less certain values by a factor of 1.5 on average. An earlier study of this model missed a stricter limit on more films. Lines are unchecked. No compound has a firm check. The indices count a conventional cell whose a, b and c are 4.79, 4.79 and 6.58 Å."], "members": [{"member": "(0001), with the current along [11-20]", "r²SCAN": 46.9, "PBEsol": 47.7, "RPBE": 51.1, "r²SCAN with spin–orbit coupling": 47.1}, {"member": "(0001), with the current at right angles to [11-20]", "r²SCAN": 46.9, "PBEsol": 47.7, "RPBE": 51.1, "r²SCAN with spin–orbit coupling": 47.1}, {"member": "(10-10), with the current along [-12-10]", "r²SCAN": 47.7, "PBEsol": 48.4, "RPBE": 51.7, "r²SCAN with spin–orbit coupling": 47.8}, {"member": "(10-10), with the current at right angles to [-12-10]", "r²SCAN": 25.9, "PBEsol": 26.7, "RPBE": 28.8, "r²SCAN with spin–orbit coupling": 26.1}, {"member": "(11-20), with the current along [0001]", "r²SCAN": 26.1, "PBEsol": 26.8, "RPBE": 28.9, "r²SCAN with spin–orbit coupling": 26.2}, {"member": "(11-20), with the current at right angles to [0001]", "r²SCAN": 51.2, "PBEsol": 51.5, "RPBE": 55.2, "r²SCAN with spin–orbit coupling": 51.3}, {"member": "(10-11), with the current along [-12-10]", "r²SCAN": 48.7, "PBEsol": 49.3, "RPBE": 52.7, "r²SCAN with spin–orbit coupling": 48.8}, {"member": "(10-11), with the current at right angles to [-12-10]", "r²SCAN": 42.3, "PBEsol": 42.2, "RPBE": 45.4, "r²SCAN with spin–orbit coupling": 42.6}], "agreement": {"margin": 0.4, "all methods": {"on_each_member's_sign": {"agree": 8, "disagree": 0}, "on_each_pair's_order": {"agree": 26, "disagree": 0, "too_close_to_tell": 2}}, "PBEsol against r²SCAN": {"on_each_member's_sign": {"agree": 8, "disagree": 0}, "on_each_pair's_order": {"agree": 26, "disagree": 0, "too_close_to_tell": 2}, "mean_difference": 0.575, "mean_absolute_difference_as_percent_of_the_mean_size": 1.4, "mean_absolute_difference_in_changes_between_members_as_percent_of_their_mean_size": 3.1}, "RPBE against r²SCAN": {"on_each_member's_sign": {"agree": 8, "disagree": 0}, "on_each_pair's_order": {"agree": 26, "disagree": 0, "too_close_to_tell": 2}, "mean_difference": 3.65, "mean_absolute_difference_as_percent_of_the_mean_size": 8.7, "mean_absolute_difference_in_changes_between_members_as_percent_of_their_mean_size": 6.2}, "r²SCAN with spin–orbit coupling against r²SCAN": {"on_each_member's_sign": {"agree": 8, "disagree": 0}, "on_each_pair's_order": {"agree": 26, "disagree": 0, "too_close_to_tell": 2}, "mean_difference": 0.162, "mean_absolute_difference_as_percent_of_the_mean_size": 0.4, "mean_absolute_difference_in_changes_between_members_as_percent_of_their_mean_size": 0.8}}}]}